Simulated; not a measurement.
{"formula": "YScPd4Zn2", "space_group": "R-3m", "property": "orbital make-up of the electronic states", "method": {"name": "r²SCAN, with Löwdin's projections of the states", "program": "our DFT code", "known_error": "In our tests on 61 crystals, our DFT code and VASP agreed within 0.05 eV on a centre and 1 point on a share nine times in ten, but another choice of orbitals often changes a share by 10 to 60% of itself, and typically moves a centre by 0.1 eV, or by 0.3 for an early metal's d and 0.7 for a metal's p."}, "notes": ["Our DFT code projects the states on free atoms' orbitals, made orthogonal by Löwdin's method, and our own script averages over energy, so counts and shares are approximate.", "A shell's centre is the mean energy of the middle 80% of its filled states, over all its element's atoms, and its marks are the means around their 10% and 90% points. Its count includes its share of the bonds, so a formally empty shell has one too.", "In our tests against measurement (in arXiv:1505.05245 and arXiv:2007.11150), r²SCAN put the d states of Zn and Cd 1.6 to 3.2 eV too high.", "Energies are from the Fermi level, and states are counted down to −12 eV, or −17 for Y 4d, Sc 3d and Zn 3d. A shell may have gaps between its marks, so its centre is a mean and needn't be a level. Weight in a distant band can pull a mark far out, and the centre too.", "Densities of states are of both spins, and are converged to about 5%, except beside narrow peaks and in dips. Those at the Fermi level are averaged over about 0.1 eV, so beside a steep edge they take in its tail.", "The d shells of Y and Sc are wide enough to take in part of the neighbours' states, so their weight in the filled states and at the Fermi level can be too high."], "caution": "Some of these results are doubtful; see the notes after them.", "values": {"filled_shells": {"Y 4d": {"electrons_per_atom": 2.1, "centre_eV": -2.64, "lower_mark_eV": -5.3, "upper_mark_eV": -0.3}, "Sc 3d": {"electrons_per_atom": 1.8, "centre_eV": -2.84, "lower_mark_eV": -5.4, "upper_mark_eV": -0.3}, "Pd 4d": {"electrons_per_atom": 9.4, "centre_eV": -3.39, "lower_mark_eV": -4.7, "upper_mark_eV": -2.3}, "Zn 3d": {"electrons_per_atom": 10.0, "centre_eV": -7.29, "lower_mark_eV": -7.4, "upper_mark_eV": -6.9}}, "states_at_the_fermi_level_per_eV_per_atom": 0.51, "mean_states_per_eV_per_atom_in_ranges_from_the_fermi_level": {"−1.5 to 0 eV": 0.36, "−0.3 to 0 eV": 0.47, "0 to 0.3 eV": 0.56, "0 to 1.5 eV": 0.52}, "shares_at_the_fermi_level_percent": {"Y 4d": 22, "Pd 4d": 18, "Sc 3d": 17, "the rest": 43}, "states_at_the_fermi_level_per_eV_per_atom_of_its_element": {"Y 4d": 0.88, "Sc 3d": 0.7, "Pd 4d": 0.18, "Zn 3d": 0.009}}, "structure": {"cell": {"a": 4.433, "c": 24.007}, "sites": [["Y", "3a", 0, 0, 0], ["Sc", "3b", 0, 0, 0.5], ["Pd", "6c", 0, 0, 0.1248], ["Pd", "6c", 0, 0, 0.391], ["Zn", "6c", 0, 0, 0.2443]], "relaxed_in": "r²SCAN", "starting_structure": "a calculated one from the Alexandria database"}, "ground_state": {"method": "r²SCAN", "program": "our DFT code", "energy_above_hull_meV_per_atom": 56, "magnetic_order": "none"}, "notes_on_the_results": {"notes": ["Within 1.5 eV of the Fermi level the density of states, per eV and atom and averaged over about 0.1 eV, is highest (0.58) at +0.20 eV. Within 1.5 eV of the Fermi level it is lowest (0.23) at −1.05 eV.", "The rest of the states lies in shells that aren't named, such as most elements' outer s, or in no orbital, as between the atoms. At the Fermi level it is so large that the named shells are a poor description. Most metals' empty p shells aren't projected on, so their neighbours' counts and shares take in part of that weight."]}, "run_times": {"this_property": ["Our DFT code, r²SCAN single point with density of states (8 atoms, 9×9×9 k-mesh, 17×17×17 k-mesh for the density of states): 23 s on 16 vCPUs (AMD EPYC)."]}}